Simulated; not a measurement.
{"formula": "CoSO4·H2O", "space_group": "C2/c", "property": "effective masses", "method": {"name": "r²SCAN+U without spin–orbit coupling or phonons, as the bare bands' conductivity masses, averaged over each edge's carriers at 300 K", "program": "The DFT code and BoltzTraP2 26.3.1"}, "notes": ["A carrier's mass is the harmonic mean over directions.", "The distance to the next band is the least at one k-point, among the states within 0.1 eV of the edge.", "The moments are held in their order, which a real crystal may have lost at 300 K. Another order, even of nearly the same energy, can halve or double a heavy mass.", "Values are capped at 50 mₑ. A heavier mass is only rough, and the interpolation's noise can make it far too light.", "These masses can depend strongly on the U, and with the same U two codes differed by a quarter in one of our tests. Real carriers in such a crystal may hop as small polarons, which are left out.", "The remaining notes are on the crystal's structure and ground state.", "In our tests on oxides, the gap in r²SCAN with a U missed measured ones by 0.5 eV on average, and was about as often too wide as too narrow.", "r²SCAN+U can choose the wrong magnetic order, or give one to a crystal that really has none."], "caution": "Some of these results are doubtful; see the notes after them.", "values": {"electron_mass_mₑ": "over 50", "electron_masses_by_direction_mₑ": {"at 32° from c": "over 50", "along b": "over 50", "at 32° from the normal to the bc plane": "over 50"}, "electron_density_of_states_mass_mₑ": 22, "effective_density_of_conduction_states_at_300_K_per_cm3": 2.6e+21, "distance_to_the_next_conduction_band_of_its_spin_eV": 0.0, "hole_mass_mₑ": 6.2, "hole_masses_by_direction_mₑ": {"along b": 4.2, "at 3° from the normal to the ab plane": 5.5, "at 3° from a": 17}, "hole_density_of_states_mass_mₑ": 6.5, "effective_density_of_valence_states_at_300_K_per_cm3": 4.1e+20, "distance_to_the_next_valence_band_of_its_spin_eV": 0.01}, "structure": {"cell": {"a": 6.897, "b": 7.704, "c": 7.446, "beta": 116.34}, "sites": [["Co", "4c", 0.25, 0.25, 0], ["H", "8f", 0.0856, 0.0388, 0.7045], ["S", "4e", 0, 0.408, 0.25], ["O", "4e", 0, 0.8866, 0.25], ["O", "8f", 0.0172, 0.2987, 0.0959], ["O", "8f", 0.1962, 0.4798, 0.8428]], "relaxed_in": "r²SCAN+U (U = 2.3 eV on Co)", "starting_structure": "a measured one from the Crystallography Open Database"}, "ground_state": {"method": "r²SCAN+U", "program": "dft", "energy_above_hull_meV_per_atom": 0, "magnetic_order": "antiferromagnetic"}, "notes_on_the_results": {"notes": ["Electrons: 67 mₑ at 32° from c, 68 along b and 110 at 32° from the normal to the bc plane, with a harmonic mean of 77. Their density-of-states mass, with all bands and valleys, is 22.0 mₑ. At the edge's own wavevector, the next band of its spin lies 0.07 eV higher. Among the states within 0.1 eV of the edge, that vertical distance falls to zero.", "The magnetic cell is twice as large as the crystal's primitive cell. That folds the bands, so the next band can be the same one, brought from another wavevector."], "on_the_method": {"known_error": "We have no test on magnets or on bands as narrow as its electrons' and holes', whose masses depend strongly on the functional and the U, and whose real carriers often hop as small polarons."}}, "run_times": {"this_property": ["r²SCAN+U single point with band energies, 5 runs (36 atoms, 120 k-points, spin-polarised): from 25 s (bands at 24 k-points) to 86 s (bands at 320 k-points) on 16 vCPUs (AMD EPYC), summing to 4.9 min.", "BoltzTraP2, band interpolation and Boltzmann transport (36 atoms, 16 bands, 328 irreducible k-points): 6 s on 4 vCPUs (AMD EPYC).", "Together these used 79 vCPU-minutes."]}}